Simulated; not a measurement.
{"formula": "C18H12CrF6", "space_group": "P-1", "property": "electric field gradients and quadrupole couplings", "method": {"name": "r²SCAN+rVV10", "program": "dft", "known_error": "In our tests on 74 crystals, 83 quadrupole couplings of various elements lay typically 10% from the measured ones, and within 25% four times in five, though small ones can be far off."}, "notes": ["The gradients are for atoms at rest. Vzz is the tensor's principal value of largest size. A coupling is the size of eQVzz/h, for the isotope's tabulated quadrupole moment Q (Stone, IAEA, INDC(NDS)-0833, 2021). A site's number counts its element's sites in the structure's order.", "Our tests had no ²H. Where water or a CH₃, NH₃ or NH₄ group turns, a measured coupling is an average, and can be far smaller."], "caution": "The crystal's structure or ground state is in some doubt; see the notes after the results.", "values": {"sites": {"Cr": {"Vzz_1e21_V_per_m2": -3.68, "asymmetry": 0.11, "Vzz_axis": "at 40° to its shortest bond (to C)", "isotope": "53Cr", "quadrupole_coupling_size_MHz": 13.3, "highest_NQR_line_MHz": 6.68}, "C1": {"Vzz_1e21_V_per_m2": 2.04, "asymmetry": 0.04}, "C2": {"Vzz_1e21_V_per_m2": 1.99, "asymmetry": 0.02}, "C3": {"Vzz_1e21_V_per_m2": 2.05, "asymmetry": 0.1}, "C4": {"Vzz_1e21_V_per_m2": 1.9, "asymmetry": 0.04}, "C5": {"Vzz_1e21_V_per_m2": 1.93, "asymmetry": 0.04}, "C6": {"Vzz_1e21_V_per_m2": 1.9, "asymmetry": 0.04}, "C7": {"Vzz_1e21_V_per_m2": 4.21, "asymmetry": 0.38}, "C8": {"Vzz_1e21_V_per_m2": 4.23, "asymmetry": 0.38}, "C9": {"Vzz_1e21_V_per_m2": 4.3, "asymmetry": 0.37}, "H1": {"Vzz_1e21_V_per_m2": 2.89, "asymmetry": 0.08, "isotope": "2H", "quadrupole_coupling_size_MHz": 0.2, "highest_NQR_line_MHz": 0.154}, "H2": {"Vzz_1e21_V_per_m2": 2.9, "asymmetry": 0.07, "isotope": "2H", "quadrupole_coupling_size_MHz": 0.2, "highest_NQR_line_MHz": 0.154}, "H3": {"Vzz_1e21_V_per_m2": 2.91, "asymmetry": 0.07, "isotope": "2H", "quadrupole_coupling_size_MHz": 0.201, "highest_NQR_line_MHz": 0.154}, "H4": {"Vzz_1e21_V_per_m2": 2.92, "asymmetry": 0.07, "isotope": "2H", "quadrupole_coupling_size_MHz": 0.202, "highest_NQR_line_MHz": 0.155}, "H5": {"Vzz_1e21_V_per_m2": 2.88, "asymmetry": 0.07, "isotope": "2H", "quadrupole_coupling_size_MHz": 0.199, "highest_NQR_line_MHz": 0.153}, "H6": {"Vzz_1e21_V_per_m2": 2.89, "asymmetry": 0.07, "isotope": "2H", "quadrupole_coupling_size_MHz": 0.2, "highest_NQR_line_MHz": 0.153}, "F1": {"Vzz_1e21_V_per_m2": 29.2, "asymmetry": 0.12}, "F2": {"Vzz_1e21_V_per_m2": 29.1, "asymmetry": 0.12}, "F3": {"Vzz_1e21_V_per_m2": 29.0, "asymmetry": 0.13}}}, "structure": {"cell": {"a": 6.278, "b": 7.287, "c": 8.809, "alpha": 96.24, "beta": 100.36, "gamma": 112.86}, "sites": [["Cr", "1a", 0, 0, 0], ["C", "2i", 0.0206, 0.1071, 0.2402], ["C", "2i", 0.0126, 0.2559, 0.1515], ["C", "2i", 0.1908, 0.0261, 0.2333], ["C", "2i", 0.1743, 0.3232, 0.0552], ["C", "2i", 0.3539, 0.0941, 0.138], ["C", "2i", 0.3451, 0.2422, 0.0483], ["C", "2i", 0.3536, 0.4506, 0.6035], ["C", "2i", 0.353, 0.5982, 0.5169], ["C", "2i", 0.5007, 0.3531, 0.5865], ["H", "2i", 0.1237, 0.6878, 0.8473], ["H", "2i", 0.1101, 0.9511, 0.6918], ["H", "2i", 0.1899, 0.9063, 0.2963], ["H", "2i", 0.16, 0.4292, -0.019], ["H", "2i", 0.479, 0.0268, 0.1288], ["H", "2i", 0.4615, 0.2874, 0.969], ["F", "2i", 0.2152, 0.4033, 0.7043], ["F", "2i", 0.2159, 0.6958, 0.5351], ["F", "2i", 0.5001, 0.2107, 0.6697]], "relaxed_in": "r²SCAN+rVV10", "starting_structure": "a measured one from the Crystallography Open Database"}, "ground_state": {"method": "r²SCAN+rVV10", "program": "dft", "energy_above_hull_meV_per_atom": 395, "magnetic_order": "none"}, "notes_on_the_results": {"notes": ["By Löwdin's projections, Cr's d orbitals hold 5.24 electrons, and dxy + dx²−y² − (dxz + dyz)/2 − dz² is +0.05, with z along the axis of Vzz. These counts move charge from anions to cations, so they compare only between sites with like neighbours, and to about 0.03 electron. A positive imbalance makes Vzz more positive, but uneven p orbitals, which aren't counted, often outweigh it.", "The remaining notes are on the crystal's structure and ground state.", "Its volume ends 10% smaller than in the measured structure from which it began. The calculation leaves out thermal and zero-point expansion.", "In our tests on crystals of molecules, so narrow a gap in r²SCAN+rVV10 was typically 25 to 40% narrower than HSE06's."]}, "run_times": {"this_property": ["r²SCAN+rVV10 single point with electric field gradients (37 atoms, 120 k-points): 17 s on 16 vCPUs (AMD EPYC).", "r²SCAN+rVV10 single point (37 atoms, 120 k-points): 27 s on 16 vCPUs (AMD EPYC).", "Together these used 12 vCPU-minutes."]}}